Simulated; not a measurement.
{"formula": "RbLuMnTe3", "space_group": "Cmcm", "property": "magnetic ordering temperature, exchange couplings and magnons", "method": {"name": "r²SCAN linear response, with a classical Monte Carlo", "program": "The DFT code and UppASD 6.0.2", "known_error": "On insulators it came within a fifth of the measured ordering temperature for 10 of 16 in our first test, but within a quarter for only 3 of 11 in a second, where it gave 0.5 to 5 times the measured one."}, "notes": ["The spins are turned slightly, with all the electrons free to relax, and the energy is mapped on E = −Σ J e·e over pairs of unit vectors, so a positive J favours parallel spins.", "The magnons are from linear spin-wave theory without anisotropy.", "The response is on a k-mesh of 24 points, with 252 empty bands and a smearing of 0.05 eV.", "The Curie–Weiss temperature is much rougher than an ordering temperature, and can have the wrong sign where couplings compete.", "A coupling's neighbours are the number of such pairs that an atom of its first site has, on average.", "With the same couplings, quantum spins S would have mean-field and Curie–Weiss temperatures (S + 1)/S times as large as these classical ones.", "For Cr, Mn, Fe and Ni, r²SCAN's couplings are about 1.1 to 1.7 times too strong (judging by Alaei et al., arXiv:2504.15764). Classical spins order too low, which partly hides that in the temperature.", "The values leave out spin–orbit coupling.", "The remaining notes are on the crystal's structure and ground state.", "Without a U, the gap in r²SCAN+rVV10 of a compound with moments on an open d shell can be several times too narrow.", "With spin–orbit coupling a gap in r²SCAN+rVV10 is usually too narrow, so it needn't be nearer the real one than the gap without.", "r²SCAN+rVV10 can choose the wrong magnetic order, or give one to a crystal that really has none."], "caution": "Some of these results are doubtful; see the notes after them.", "structure": {"cell": {"a": 4.354, "b": 15.993, "c": 11.491}, "sites": [["Rb", "4c", 0, 0.2527, 0.25], ["Lu", "4a", 0, 0, 0], ["Mn", "4c", 0, 0.5387, 0.25], ["Te", "4c", 0, 0.9355, 0.25], ["Te", "8f", 0, 0.3727, 0.5521]], "relaxed_in": "r²SCAN+rVV10", "starting_structure": "a calculated one, made by putting other elements into a structure from the Materials Project or the Crystallography Open Database and relaxing it with the learned potential PET-OMat"}, "values": {"neel_temperature_K": 112, "mean_field_temperature_K": 227, "curie_weiss_temperature_K": -276, "model_keeps_the_order": true, "magnon_bandwidth_meV": 27, "fastest_magnon_speed_km_per_s": 18, "slowest_magnon_speed_km_per_s": 0.25, "mean_spins_with_what_they_induce_μB": {"Mn": 4.89}, "chief_couplings": [{"pair": "Mn–Mn", "distance_Å": 4.35, "neighbours": 2, "spins": "opposed", "J_meV": -16.3}, {"pair": "Mn–Mn", "distance_Å": 5.88, "neighbours": 2, "spins": "parallel", "J_meV": -3.3}, {"pair": "Mn–Mn", "distance_Å": 7.31, "neighbours": 4, "spins": "opposed", "J_meV": -8.0}, {"pair": "Mn–Mn", "distance_Å": 9.13, "neighbours": 4, "spins": "half opposed", "J_meV": -0.25}]}, "ground_state": {"method": "r²SCAN+rVV10", "program": "dft", "energy_above_hull_meV_per_atom": 0, "magnetic_order": "antiferromagnetic"}, "notes_on_the_results": {"notes": ["In this calculation it is an insulator.", "All of one atom's couplings add up to: Mn +58.6 meV. In such a sum each counts as positive where it favours this order. The model fades them out between 7 and 14 Å, and each sum is of the faded ones, though the chief couplings are given whole. In the model, parallel spins lie 65 meV per spin above this order, with the structure held.", "In the model this order is stable against every small turn, so no spiral, canting or other order lies lower.", "In one direction its order has next to no stiffness, since its layers or chains are hardly coupled or since couplings cancel, and a lone layer or chain of such spins never quite orders. So the Monte Carlo's figure is only an estimate: the temperature at which the order spreads across the finite sample that was simulated, or across one of its layers. Whether and where the real crystal orders would depend on its anisotropy and on quantum fluctuations, which are left out.", "The remaining notes are on the crystal's structure and ground state.", "The ground state's band edges weren't searched for again with spin–orbit coupling, so its gap with that may be too wide."]}, "run_times": {"this_property": ["r²SCAN single point (24 atoms, 20 k-points, spin-polarised, light settings): 16 s on 16 vCPUs (Intel Xeon).", "r²SCAN single point with exchange couplings (24 atoms, 24 k-points, spin-polarised): 5.8 min on 32 vCPUs (Intel Xeon).", "UppASD, classical Heisenberg Monte Carlo temperature scan with the model's ground state and spin waves (4 spins and 100 couplings per cell, supercells of some thousands of spins): 47 s on 16 vCPUs (AMD EPYC).", "Together these used 3.4 vCPU-hours."]}}